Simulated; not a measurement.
{"formula": "CrFe2Ir3", "space_group": "Cmmm", "property": "orbital make-up of the electronic states", "method": {"name": "r²SCAN, with Löwdin's projections of the states", "program": "our DFT code", "known_error": "In our tests on 61 crystals, our DFT code and VASP agreed within 0.05 eV on a centre and 1 point on a share nine times in ten, but another choice of orbitals often changes a share by 10 to 60% of itself, and typically moves a centre by 0.1 eV, or by 0.3 for an early metal's d and 0.7 for a metal's p."}, "notes": ["Our DFT code projects the states on free atoms' orbitals, made orthogonal by Löwdin's method, and our own script averages over energy, so counts and shares are approximate.", "A shell's centre is the mean energy of the middle 80% of its filled states, over all its element's atoms, and its marks are the means around their 10% and 90% points. Its count includes its share of the bonds, so a formally empty shell has one too.", "Energies are from the Fermi level, and states are counted down to −12 eV, or −17 for Cr 3d. A shell may have gaps between its marks, so its centre is a mean and needn't be a level. Weight in a distant band can pull a mark far out, and the centre too.", "Densities of states are of both spins, and are converged to about 5%, except beside narrow peaks and in dips. Those at the Fermi level are averaged over about 0.1 eV, so beside a steep edge they take in its tail.", "The rest of the states lies in shells that aren't named, such as most elements' outer s, or in no orbital, as between the atoms. Most metals' empty p shells aren't projected on, so their neighbours' counts and shares take in part of that weight.", "These states are calculated without spin–orbit coupling, which would split Ir 5d.", "The remaining notes are on the crystal's structure and ground state.", "r²SCAN puts the magnetic metals Cr, Fe and Co too low in energy beside many of their compounds, so one that has been made can seem unstable, most of all where that element is among its competing phases.", "r²SCAN can give a metal moments that are too large, or that the real one lacks, and can choose the wrong order."], "structure": {"cell": {"a": 3.873, "b": 11.639, "c": 7.116}, "sites": [["Cr", "4i", 0, 0.3344, 0], ["Fe", "2a", 0, 0, 0], ["Fe", "2d", 0, 0, 0.5], ["Fe", "4j", 0, 0.3334, 0.5], ["Ir", "4l", 0, 0.5, 0.2524], ["Ir", "8n", 0, 0.1665, 0.2557]], "relaxed_in": "r²SCAN", "starting_structure": "a calculated one from the Alexandria database"}, "values": {"filled_shells": {"Cr 3d": {"electrons_per_atom": 4.9, "centre_eV": -2.44, "lower_mark_eV": -5.2, "upper_mark_eV": -0.8}, "Fe 3d": {"electrons_per_atom": 6.5, "centre_eV": -3.86, "lower_mark_eV": -5.9, "upper_mark_eV": -1.3}, "Ir 5d": {"electrons_per_atom": 8.0, "centre_eV": -3.5, "lower_mark_eV": -6.0, "upper_mark_eV": -1.0}}, "states_at_the_fermi_level_per_eV_per_atom": 0.56, "mean_states_per_eV_per_atom_in_ranges_from_the_fermi_level": {"−1.5 to 0 eV": 0.89, "−0.3 to 0 eV": 0.57, "0 to 0.3 eV": 0.66, "0 to 1.5 eV": 1.12}, "shares_at_the_fermi_level_percent": {"Ir 5d": 53, "Fe 3d": 28, "Cr 3d": 10, "the rest": 8}, "states_at_the_fermi_level_per_eV_per_atom_of_its_element": {"Cr 3d": 0.35, "Fe 3d": 0.48, "Ir 5d": 0.59}}, "ground_state": {"method": "r²SCAN", "program": "our DFT code", "energy_above_hull_meV_per_atom": 23, "magnetic_order": "antiferromagnetic"}, "notes_on_the_results": {"notes": ["Within 1.5 eV of the Fermi level the density of states, per eV and atom and averaged over about 0.1 eV, is highest (1.70) at +0.95 eV. Within 1.5 eV of the Fermi level it is lowest (0.55) at −0.05 eV."]}, "run_times": {"this_property": ["Our DFT code, r²SCAN single point with density of states (24 atoms, 135 k-points, 918-point k-mesh for the density of states, spin-polarised): 3.6 min on 16 vCPUs (Intel Xeon)."]}}